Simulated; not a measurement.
{"property": "how strain changes a hop's barrier", "host": "α-Al2O3", "formula": "Al2O3", "defect": "an interstitial Cu", "symbol": "Cu_i", "method": "Plane-wave PAW DFT, in a supercell of 190 sites with one k-point away from Γ, Gaussian smearing of 0.01 eV and no symmetry, at 0 K and without vibrations, dispersion or spin–orbit coupling. The starts are the lowest form and the highest saddle of the lowest path for long-range travel that a search with elastic bands had found in r²SCAN, without strain and with an older build. r²SCAN relaxed the atoms to 0.005 eV/Å without strain, and to 0.01 at each strain of the series. The saddle, to twice those forces, came from a minimum-mode search that tested its curvature and order once but not its ends, and was mostly followed by relaxations across that mode and our own Newton steps along it. HSE06 and PBEsol each moved the atoms again, without strain. Each method has its own lattice and elastic constants, and its cutoff's middle is 570 eV in r²SCAN, 510 eV in HSE06 and 510 eV in PBEsol. Each relaxed cell was searched for lower electronic states, with an open shell's net spin held. A strained one starts from the unstrained structure and magnetic order, so another form may come lower under strain. Dipoles come from the stress less the perfect supercell's, averaged over the defect's own symmetry. Charged formation energies have Kumagai and Oba's correction, with r²SCAN's static permittivity and its slope in the strain. Their dipoles take the band edge's own slope, in place of the program's estimated offset. A barrier is a plain difference of energies.", "known_error": "This kind missed its check against measurements. The main methods missed five measured migration volumes, all small, by 93% of their mean size on average. Only one was in a host with a gap, germanium, where r²SCAN has the right sign but over twice the size. No saddle's anisotropy was checked. A migration volume can depend on the supercell's size, mostly in oxides and Ge. In r²SCAN a larger supercell changed 13 of 77 migration volumes by over 10% and 0.5 Å³, with a median of 19% among those. Ten of them were among the 32 in oxides, and two among the five in Ge.", "definitions": "Strain and stress are positive in tension. The conventional cell's a lies along x and its b in the plane of x and y, and tensors are listed as xx, yy, zz, yz, xz and xy. The elastic dipole is minus the formation energy's slope in the strain, with the atoms' chemical potentials fixed. The relaxation volume is that energy's slope in the pressure, where 1 Å³ is 6.24 meV/GPa. It's the crystal's change of volume at a fixed number of sites. An atom's listed neighbours are only its nearest, and may leave out bonds that are over about a tenth longer. A charged defect's values depend on where its electrons go, and have the Fermi level tied to the valence band's top unless they name the conduction band. Where a strain splits either edge, dipoles and slopes take its mean. The barrier is the saddle's energy over the lowest form's, which needn't lie beside it, and leaves out the defect's formation. The migration dipole is the saddle's less the mean over the lowest form's orientations, and a positive migration volume means that pressure raises the barrier. Under biaxial strain the crystal is a film on the named plane with a free face, and under uniaxial stress a bar along the named direction with free sides, both by linear elasticity. Slopes are for the printed orientation under each equivalent plane or direction. The series takes at each sign the one that lowers the energy most, as if the defect could turn, and does so for the form and the saddle separately, so it gives the easiest copy of this hop, which needn't be enough for long-range travel. The barrier's slopes hold only while a strain splits the lowest form's orientations by less than kT.", "notes": ["This charge needn't be the stable one at a given Fermi level.", "All the methods share a supercell and k-point that needn't have the host's symmetry. Where an unpaired electron has nearly equal orbitals to choose from, that can pick one or turn the dipole."], "host_crystal": {"space_group": "R-3c", "a_b_c_Å": {"r²SCAN": [4.759, 4.759, 12.996], "HSE06": [4.753, 4.753, 12.98], "PBEsol": [4.774, 4.774, 13.014]}, "volume_per_atom_Å3": {"r²SCAN": 8.5, "HSE06": 8.46, "PBEsol": 8.56}, "bulk_modulus_GPa": {"r²SCAN": 255, "HSE06": 258, "PBEsol": 242}, "elastic_constants_in_r²SCAN_GPa": {"C11": 499, "C12": 162, "C13": 119, "C14": 22, "C24": -22, "C33": 503, "C44": 150, "C56": 22, "C66": 168}, "band_gap_eV": {"r²SCAN": 7.15, "HSE06": 8.17, "PBEsol": 6.04}, "gap_under_pressure_meV_per_GPa": {"r²SCAN": 49.6, "HSE06": 51.3, "PBEsol": 49.4}}, "lowest_form": {"charge": 2, "net_spin_μB": 1, "structure_in_r²SCAN": {"point_group_within_0.04_Å": "-1", "in_words": "One Cu lies between the sites, with 6 O at 1.92 to 2.04 Å and 2 Al at 2.24 Å. The host's other largest moves are Al by 0.32 Å and Al by 0.32 Å. The largest moments, in μB, are 0.63 on Cu, 0.10 on O and 0.10 on O.", "nearest_atoms_Å": ["Cu 0.00 0.00 0.00", "O -0.75 -1.40 1.07", "O 0.75 1.40 -1.07", "O -0.88 1.40 1.14", "O 0.88 -1.40 -1.14", "O 1.68 0.07 1.15", "O -1.68 -0.07 -1.15", "Al 0.02 0.02 2.24", "Al -0.02 -0.02 -2.24"]}, "Bader_charges_and_volumes_in_r²SCAN": "Cu +1.06 e and 7.3 Å³; the perfect host's Al +2.60 e and 3.1 Å³; the perfect host's O -1.73 e and 12.1 Å³", "elastic_dipole_eV": {"r²SCAN": [10.3, 7.5, 38.6, 1.3, 2.2, -1.3], "HSE06": [10.6, 6.4, 38.6, -0.4, 3.0, 0.1], "PBEsol": [10.6, 6.4, 37.2, -0.3, 3.2, 0.1]}, "relaxation_volume_Å3": {"r²SCAN": 12.2, "HSE06": 12.0, "PBEsol": 12.4}, "relaxation_volume_with_the_Fermi_level_at_the_conduction_band_Å3": {"r²SCAN": 28.1, "HSE06": 28.4, "PBEsol": 28.3}}, "saddle": {"charge": 2, "net_spin_μB": 1, "structure_in_r²SCAN": {"point_group_within_0.04_Å": "1", "in_words": "One Cu lies between the sites, with 2 O at 1.77 to 1.78 Å, 2 O at 2.02 to 2.05 Å and 2 Al at 2.33 to 2.41 Å. One Al lies between the sites, with 6 O at 1.77 to 2.12 Å and 1 Al at 2.49 Å. A site of Al, which in the perfect crystal has 6 neighbours at a mean 1.91 Å, is empty, with 5 O at 1.89 to 2.08 Å and 1 O at 2.37 Å from its middle. The host's other largest moves are O by 0.44 Å. The largest moments, in μB, are 0.60 on Cu and 0.10 on O.", "nearest_atoms_Å": ["Al -0.61 0.34 -1.17", "Cu 1.14 -0.64 0.73", "O -1.44 1.73 -0.46", "O 0.17 -1.25 2.09", "O 1.14 0.44 -0.68", "O -1.27 -1.19 -0.45", "O -2.04 0.24 -2.47", "O 2.65 0.28 1.70", "O 0.28 1.57 1.84", "O 0.96 -2.35 -0.38", "O 0.17 1.68 -2.52", "O -2.03 0.28 1.87", "O 0.30 -1.01 -2.53", "Al 1.90 -1.17 2.88", "Al 1.97 -1.10 -1.48", "Al -0.52 0.30 -3.66"]}, "Bader_charges_and_volumes_in_r²SCAN": "Cu +1.05 e and 8.3 Å³; Al +2.59 e and 3.1 Å³", "elastic_dipole_eV": {"r²SCAN": [11.8, 15.5, 50.7, -4.1, -0.6, 2.3], "HSE06": [11.6, 15.3, 51.2, -4.4, -0.5, 2.4], "PBEsol": [11.3, 14.7, 47.7, -3.9, -0.6, 2.1]}, "relaxation_volume_Å3": {"r²SCAN": 16.8, "HSE06": 16.7, "PBEsol": 16.8}, "relaxation_volume_with_the_Fermi_level_at_the_conduction_band_Å3": {"r²SCAN": 32.7, "HSE06": 33.2, "PBEsol": 32.7}}, "hop": {"largest_moves_between_its_ends": "Cu by (-2.3, 1.3, 0.1) Å", "barrier_eV": {"r²SCAN": 2.11, "HSE06": 2.11, "PBEsol": 1.98}, "migration_dipole_eV": {"r²SCAN": [3.0, 6.7, 12.2, -4.1, -0.6, 2.3], "HSE06": [3.1, 6.9, 12.6, -4.4, -0.5, 2.4], "PBEsol": [2.8, 6.3, 10.6, -3.9, -0.6, 2.1]}, "migration_volume_Å3": {"r²SCAN": 4.7, "HSE06": 4.8, "PBEsol": 4.4}, "slopes_of_the_barrier": {"meV_per_%_of_biaxial_strain": {"(0 0 1)": {"r²SCAN": -39, "HSE06": -39, "PBEsol": -38}}, "meV_per_%_of_strain_under_uniaxial_stress": {"[1 0 0]": {"r²SCAN": 3, "HSE06": 3, "PBEsol": 2}, "[0 1 0]": {"r²SCAN": 5, "HSE06": 6, "PBEsol": 3}, "[1 1 0]": {"r²SCAN": -49, "HSE06": -50, "PBEsol": -45}}}, "classical_rates_with_an_assumed_prefactor_of_1e13_per_s": {"at_400_°C": {"log10_of_hops_per_s": {"r²SCAN": -2.8, "HSE06": -2.8, "PBEsol": -1.8}, "factor_at_1_GPa_of_pressure": {"r²SCAN": 0.6, "HSE06": 0.6, "PBEsol": 0.62}, "range_of_the_methods_in_decades": 1.0}, "at_1000_°C": {"log10_of_hops_per_s": {"r²SCAN": 4.6, "HSE06": 4.7, "PBEsol": 5.2}, "factor_at_1_GPa_of_pressure": {"r²SCAN": 0.77, "HSE06": 0.76, "PBEsol": 0.78}, "range_of_the_methods_in_decades": 0.5}}}, "agreement_of_the_methods": "Each of the defect's volumes and slopes has 3 methods. Of the 7 that aren't close to zero, they agree on every sign, and their range is a median 3% of the largest size.", "series_in_r²SCAN": {"hydrostatic_pressure": {"volume_change_%": [-1.5, 0.0, 1.5], "pressure_GPa": [3.96, 0.0, -3.71], "lowest_form": {"mean_distance_from_Cu_to_its_6_nearest_O_Å": [1.977, 1.984, 1.992]}, "saddle": {"mean_distance_from_Cu_to_its_2_nearest_O_Å": [1.769, 1.774, 1.778]}, "barrier_eV": [2.222, 2.112, 1.998]}, "biaxial_strain_on_(0 0 1)": {"strain_%": [-2.0, -1.0, 0.0, 1.0, 2.0], "stress_GPa": [-12.97, -6.27, 0.0, 5.85, 11.31], "volume_change_per_unit_strain": 1.53, "lowest_form": {"mean_distance_from_Cu_to_its_6_nearest_O_Å": [1.967, 1.975, 1.984, 1.993, 2.002]}, "saddle": {"mean_distance_from_Cu_to_its_2_nearest_O_Å": [1.769, 1.772, 1.774, 1.775, 1.779]}, "barrier_eV": [2.17, 2.146, 2.112, 2.068, 2.013]}, "uniaxial_stress_along_[1 0 0]_unless_another_is_named": {"strain_%": [-1.0, 0.0, 1.0], "stress_GPa": [-4.31, 0.0, 4.23], "volume_change_per_unit_strain": 0.54, "lowest_form": {"direction": ["[1 1 0]", null, "[1 0 0]"], "mean_distance_from_Cu_to_its_6_nearest_O_Å": [1.981, 1.984, 1.988]}, "saddle": {"direction": ["[0 1 0]", null, "[1 1 0]"], "mean_distance_from_Cu_to_its_2_nearest_O_Å": [1.775, 1.774, 1.775]}, "barrier_eV": [2.128, 2.112, 2.092]}}, "run_times": ["r²SCAN relaxation and search for lower states of the perfect supercell, in the DFT code (190 atoms): 118 s on 8 vCPUs (AMD EPYC).", "r²SCAN relaxation and search for lower states, in the DFT code (191 atoms): 241 s on 8 vCPUs (Intel Xeon).", "r²SCAN relaxations and searches for lower states under strain of the perfect supercell, in the DFT code, 5 runs (190 atoms): 191 to 291 s each on 8 vCPUs (AMD EPYC).", "r²SCAN relaxations and searches for lower states under strain, in the DFT code (191 atoms): 1,738 s on 8 vCPUs (AMD EPYC).", "r²SCAN saddle search and search for lower states, in the DFT code (191 atoms): 2,152 s on 8 vCPUs (Intel Xeon).", "r²SCAN saddle searches and searches for lower states under strain, in the DFT code (191 atoms): 3,525 s on 8 vCPUs (Intel Xeon).", "HSE06 relaxation and search for lower states of the perfect supercell, in the DFT code (190 atoms): 35 s on one H200.", "HSE06 relaxation and search for lower states, in the DFT code (191 atoms): 40 s on one H200.", "HSE06 saddle search and search for lower states, in the DFT code (191 atoms): 31 s on one H200.", "PBEsol relaxation and search for lower states of the perfect supercell, in the DFT code (190 atoms): 55 s on 8 vCPUs (AMD EPYC).", "PBEsol relaxation and search for lower states, in the DFT code (191 atoms): 201 s on 8 vCPUs (Intel Xeon).", "PBEsol saddle search and search for lower states, in the DFT code (191 atoms): 123 s on 8 vCPUs (AMD EPYC)."]}